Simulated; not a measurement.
{"formula": "SbAs2P", "space_group": "R3m", "property": "plasma frequency and Fermi velocity", "method": {"name": "r²SCAN+rVV10", "program": "The DFT code and BoltzTraP2 26.3.1", "known_error": "In our tests on 28 metals, its plasma frequencies missed the measured ones by 13% in the median and were mostly too high, most of all in the magnets Fe and FeSn, at 1.7 and 2.6 times the measured."}, "notes": ["BoltzTraP2 interpolated the bands from 5538 irreducible k-points. The sums over the Fermi surface are at 300 K, without spin–orbit coupling. The plasma frequency is Drude's, unscreened. All electrons are taken to have one mean free path λ, which isn't calculated. Correlations that make electrons heavier are left out."], "values": {"plasma_frequency_eV": 2.19, "rms_fermi_velocity_1e5_m_per_s": 7.15, "resistivity_times_mean_free_path_1e-16_ohm_m2": 76.3, "lowest_plasma_frequency_eV": 2.13, "highest_plasma_frequency_eV": 2.29, "resistivity_times_mean_free_path_along_best_axis_1e-16_ohm_m2": 67.9, "resistivity_times_mean_free_path_along_worst_axis_1e-16_ohm_m2": 81.4}, "structure": {"cell": {"a": 3.848, "c": 21.116}, "sites": [["Sb", "3a", 0, 0, 0], ["As", "3a", 0, 0, 0.2198], ["As", "3a", 0, 0, 0.4941], ["P", "3a", 0, 0, 0.7306]], "relaxed_in": "r²SCAN+rVV10", "starting_structure": "a calculated one from the Alexandria database"}, "ground_state": {"method": "r²SCAN+rVV10", "program": "dft", "energy_above_hull_meV_per_atom": 63, "magnetic_order": "none"}, "notes_on_the_results": {"notes": ["The plasma frequency is 2.13 eV in the ab plane and 2.29 along c, with a root mean square of 2.19. On their own k-mesh, these sums have 0.081 states per eV and atom at the Fermi level.", "The resistivity times λ is 81.4 × 10⁻¹⁶ Ω m² in the ab plane and 67.9 along c, with a harmonic mean of 76.3."]}, "run_times": {"this_property": ["r²SCAN+rVV10 single point with band energies, 6 runs (4 atoms, 500 k-points): from 10 s (bands at 98 k-points) to 17 s (bands at 320 k-points) on 4 vCPUs (AMD EPYC), summing to 85 s.", "r²SCAN+rVV10 single point with band energies, 4 runs (4 atoms, 500 k-points): from 9 s (bands at 663 k-points) to 22 s (bands at 2,769 k-points) on 16 vCPUs (AMD EPYC), summing to 61 s.", "BoltzTraP2, band interpolation and Boltzmann transport, 4 runs (4 atoms, 3 bands): from 6 s (98 irreducible k-points) to 24 s (1,794 irreducible k-points) on 4 vCPUs (AMD EPYC), summing to 45 s.", "BoltzTraP2, band interpolation and Boltzmann transport (4 atoms, 3 bands, 5,538 irreducible k-points): 3.5 min on 32 vCPUs (AMD EPYC).", "Together these used 2.3 vCPU-hours."]}}